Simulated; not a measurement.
{"material": "amorphous Ti₀.₈P₀.₂O₂.₁ on Ge", "family": "amorphous insulators on silicon, germanium and other cubic channels", "design": {"channel": "Ge", "host": "Ti", "guest": "P", "share": 0.2, "nitrogen": 0}, "what": "one periodic stack of amorphous Ti₀.₈P₀.₂O₂.₁ and Ge(001), with two interfaces", "formula": "Ti32Ge88O100P8", "method": "A stack is periodic, with two abrupt interfaces on Ge(001), and has no native oxide, interlayer, hydrogen or fixed charge. The insulator has just enough extra anions to take the electrons of the faces' cut bonds. The insulator was melted and quenched between the faces by the learned potential PET-MAD, with every mass set to 25 u, under restraints that keep the channel whole, its back bonds free of anions, the anions apart and the film unpolarised. Then r²SCAN relaxed it for up to about eight steps at one k-point, with the channel's inner planes held, and lined up the two sides by the potentials at their atoms. The insulator's edges are medians over 6 cells of the glass alone, which PET-MAD quenched and r²SCAN relaxed. They are from PBE0 with 1/ε∞ of exact exchange, in one snapshot of PET-MAD's zero-point and 300 K vibrations. The channel's edges are HSE06's at r²SCAN's lattice, with the valence edge raised as spin–orbit coupling raises r²SCAN's. The code is our DFT code, but for the channel's lattice and spin–orbit shift and the glass's ε∞, which are VASP's.", "check_against_measurements": {"summary": "This method failed its check, against internal photoemission from one group on 12 channels and photoemission from seven groups on silicon. Between channels, a change in the insulator's conduction edge over the channel's valence edge was 0.68 eV off (root mean square), where 0.5 was allowed and predicting no change gives 0.70. A change of insulator was 0.69 eV off for electrons, against 0.64, and 0.87 for holes, against 0.92. Without silica, both were about twice as far off as predicting no change. Against internal photoemission, the conduction edges of insulators other than silica lay 0.5 eV too low on silicon, on average, and 0.5 eV too high on germanium. Barriers for holes were 0.7 eV too high on average, and Al₂O₃'s and HfO₂'s on silicon 0.9 to 2.3 eV too high. Nine of the alloy channels weren't compared, SiGe among them. The channel's gap, which the barrier for electrons subtracts, is unchecked, as are the density, the permittivity and the bonds.", "properties": {}}, "caveats": ["The potential feels no long-range field, and it sets where the ions near the interface end up, and so the interface's dipole. Melting eight pairs again in r²SCAN moved their mean barriers by up to 0.7 eV, and the standard errors leave that out.", "A stack has a gap if r²SCAN gives it over 0.3 eV at its one k-point. The others are averaged in, and the mean is unsound if they are the majority.", "By our own rule, a cell is partly crystallised if its cations' strongest Bragg peak is over half a perfect crystal's. Glassy ones have 0.15 to 0.4 of it, and some lie between.", "The hybrid's gaps of these glasses can miss those of real films by about 2 eV either way. Silica's is 9.9 eV against a measured 8.9 (Afanas'ev and Stesmans, 2000)."], "this_stack": {"electron_barrier_ev": 1.17, "hole_barrier_ev": 3.558, "r2scan_gap_at_one_k_point_ev": 0.607}, "mean_of_all_stacks": {"electron_barrier_ev": 1.644, "hole_barrier_ev": 3.087, "percent_with_a_gap": 100.0}, "partly_crystallised": false, "strongest_bragg_peak_of_the_cations": 0.327, "mean_atom_of_the_channel_faces": {"bonds_to_insulator_anions": 2.125, "bonds_to_insulator_cations": 0.125, "bonds_along_the_face": 0.0, "share_with_under_four_bonds": 0.0}, "largest_force_left_ev_angstrom": 0.083, "quench_ps": 14.7, "structure_from_learned_potential": {"lattice_angstrom": [[11.361, 0.0, 0.0], [0.0, 11.361, 0.0], [0.0, 0.0, 30.672]], "sites_fractional": [["Ge", 0.9824, 0.9678, 0.4642], ["Ge", 0.2459, 0.268, 0.4536], ["Ge", 0.9693, 0.4654, 0.4825], ["Ge", 0.2647, 0.7678, 0.466], ["Ge", 0.4794, 0.9859, 0.4598], ["Ge", 0.7605, 0.2547, 0.4655], ["Ge", 0.4663, 0.4502, 0.4654], ["Ge", 0.7691, 0.7642, 0.4678], ["Ge", 0.1054, 0.3898, 0.4146], ["Ge", 0.3673, 0.1246, 0.4139], ["Ge", 0.1255, 0.8687, 0.4164], ["Ge", 0.3742, 0.6169, 0.4223], ["Ge", 0.6209, 0.3643, 0.418], ["Ge", 0.8779, 0.1205, 0.4195], ["Ge", 0.6288, 0.8705, 0.4188], ["Ge", 0.8784, 0.6145, 0.4247], ["Ge", 0.998, 0.2468, 0.3707], ["Ge", 0.2453, 0.9968, 0.3698], ["Ge", 0.9971, 0.7403, 0.373], ["Ge", 0.2479, 0.5025, 0.3714], ["Ge", 0.4992, 0.2453, 0.3698], ["Ge", 0.7491, 0.0, 0.3722], ["Ge", 0.4989, 0.7451, 0.3736], ["Ge", 0.7485, 0.4987, 0.3742], ["Ge", 0.125, 0.125, 0.3241], ["Ge", 0.375, 0.375, 0.3241], ["Ge", 0.125, 0.625, 0.3241], ["Ge", 0.375, 0.875, 0.3241], ["Ge", 0.625, 0.125, 0.3241], ["Ge", 0.875, 0.375, 0.3241], ["Ge", 0.625, 0.625, 0.3241], ["Ge", 0.875, 0.875, 0.3241], ["Ge", 0.0, 0.0, 0.2778], ["Ge", 0.25, 0.25, 0.2778], ["Ge", 0.0, 0.5, 0.2778], ["Ge", 0.25, 0.75, 0.2778], ["Ge", 0.5, 0.0, 0.2778], ["Ge", 0.75, 0.25, 0.2778], ["Ge", 0.5, 0.5, 0.2778], ["Ge", 0.75, 0.75, 0.2778], ["Ge", 0.125, 0.375, 0.2315], ["Ge", 0.375, 0.125, 0.2315], ["Ge", 0.125, 0.875, 0.2315], ["Ge", 0.375, 0.625, 0.2315], ["Ge", 0.625, 0.375, 0.2315], ["Ge", 0.875, 0.125, 0.2315], ["Ge", 0.625, 0.875, 0.2315], ["Ge", 0.875, 0.625, 0.2315], ["Ge", 0.0, 0.25, 0.1852], ["Ge", 0.25, 0.0, 0.1852], ["Ge", 0.0, 0.75, 0.1852], ["Ge", 0.25, 0.5, 0.1852], ["Ge", 0.5, 0.25, 0.1852], ["Ge", 0.75, 0.0, 0.1852], ["Ge", 0.5, 0.75, 0.1852], ["Ge", 0.75, 0.5, 0.1852], ["Ge", 0.125, 0.125, 0.1389], ["Ge", 0.375, 0.375, 0.1389], ["Ge", 0.125, 0.625, 0.1389], ["Ge", 0.375, 0.875, 0.1389], ["Ge", 0.625, 0.125, 0.1389], ["Ge", 0.875, 0.375, 0.1389], ["Ge", 0.625, 0.625, 0.1389], ["Ge", 0.875, 0.875, 0.1389], ["Ge", 0.0129, 0.9883, 0.0949], ["Ge", 0.2469, 0.2526, 0.0935], ["Ge", 0.9967, 0.5044, 0.092], ["Ge", 0.2537, 0.7461, 0.0899], ["Ge", 0.4978, 0.0033, 0.0935], ["Ge", 0.7515, 0.2518, 0.0915], ["Ge", 0.5005, 0.501, 0.0907], ["Ge", 0.7529, 0.7469, 0.0929], ["Ge", 0.1227, 0.3764, 0.0472], ["Ge", 0.3697, 0.125, 0.049], ["Ge", 0.1239, 0.8618, 0.0426], ["Ge", 0.3769, 0.6226, 0.041], ["Ge", 0.6282, 0.38, 0.043], ["Ge", 0.8872, 0.1179, 0.0553], ["Ge", 0.6269, 0.8823, 0.0505], ["Ge", 0.851, 0.6006, 0.0448], ["Ge", 0.0164, 0.223, 0.0066], ["Ge", 0.2399, 0.0136, 0.9996], ["Ge", 0.9606, 0.7519, 0.0044], ["Ge", 0.2561, 0.4783, 0.9968], ["Ge", 0.4763, 0.2669, 0.0045], ["Ge", 0.7795, 0.9853, 0.0092], ["Ge", 0.5284, 0.7448, 0.0031], ["Ge", 0.6788, 0.5141, 0.9813], ["O", 0.2352, 0.2301, 0.9162], ["Ti", 0.1569, 0.19, 0.6257], ["O", 0.5495, 0.842, 0.5573], ["Ti", 0.551, 0.4455, 0.5725], ["O", 0.1069, 0.1549, 0.5657], ["Ti", 0.4108, 0.8604, 0.7948], ["O", 0.2673, 0.7843, 0.712], ["Ti", 0.4223, 0.9245, 0.5497], ["O", 0.9688, 0.4833, 0.8915], ["O", 0.8251, 0.7834, 0.7966], ["O", 0.4086, 0.4557, 0.6038], ["P", 0.72, 0.7429, 0.6758], ["Ti", 0.7237, 0.4275, 0.6782], ["O", 0.1876, 0.5535, 0.5792], ["Ti", 0.1924, 0.7235, 0.5725], ["Ti", 0.8039, 0.4837, 0.8806], ["P", 0.4582, 0.3968, 0.7068], ["O", 0.921, 0.8666, 0.8716], ["O", 0.122, 0.1165, 0.9814], ["Ti", 0.6539, 0.9838, 0.7188], ["O", 0.1733, 0.2358, 0.8223], ["O", 0.5308, 0.0423, 0.6852], ["O", 0.9739, 0.3843, 0.5988], ["O", 0.2732, 0.0314, 0.5355], ["Ti", 0.3876, 0.0248, 0.8935], ["Ti", 0.0378, 0.8018, 0.9052], ["O", 0.3152, 0.0161, 0.9472], ["Ti", 0.1147, 0.5343, 0.894], ["Ti", 0.9529, 0.3502, 0.6606], ["O", 0.8205, 0.2182, 0.7782], ["O", 0.3967, 0.8492, 0.6516], ["O", 0.627, 0.1456, 0.7467], ["Ti", 0.4443, 0.1109, 0.7396], ["O", 0.4761, 0.0362, 0.5949], ["O", 0.8026, 0.281, 0.6648], ["O", 0.7736, 0.0318, 0.6884], ["O", 0.4974, 0.4814, 0.7438], ["O", 0.8545, 0.7591, 0.6762], ["O", 0.6728, 0.823, 0.8671], ["O", 0.1921, 0.5126, 0.9467], ["Ti", 0.6595, 0.7238, 0.5732], ["O", 0.0024, 0.7077, 0.9515], ["Ti", 0.533, 0.8091, 0.8933], ["O", 0.2298, 0.0344, 0.8643], ["O", 0.7049, 0.7082, 0.5143], ["O", 0.9104, 0.971, 0.6226], ["O", 0.1588, 0.1673, 0.486], ["O", 0.7473, 0.0092, 0.7879], ["Ti", 0.7924, 0.904, 0.842], ["P", 0.7138, 0.1429, 0.7861], ["O", 0.0154, 0.3762, 0.8062], ["O", 0.6987, 0.1832, 0.5104], ["O", 0.1098, 0.9275, 0.9281], ["O", 0.4134, 0.8768, 0.8573], ["P", 0.5207, 0.5185, 0.8996], ["O", 0.802, 0.6251, 0.8508], ["O", 0.5077, 0.9573, 0.7644], ["O", 0.9942, 0.1259, 0.8963], ["Ti", 0.4017, 0.0088, 0.6459], ["O", 0.994, 0.1878, 0.6427], ["O", 0.8003, 0.396, 0.8299], ["O", 0.313, 0.8208, 0.5734], ["O", 0.7112, 0.4324, 0.5913], ["O", 0.2827, 0.6609, 0.6423], ["O", 0.4121, 0.4385, 0.8916], ["O", 0.5036, 0.2221, 0.9502], ["O", 0.2127, 0.4026, 0.7704], ["Ti", 0.1614, 0.3738, 0.7107], ["O", 0.6353, 0.179, 0.825], ["O", 0.353, 0.3509, 0.4831], ["O", 0.1173, 0.0513, 0.7608], ["O", 0.6624, 0.6631, 0.9981], ["O", 0.1876, 0.442, 0.8505], ["Ti", 0.1921, 0.9412, 0.7258], ["O", 0.2615, 0.9065, 0.7849], ["O", 0.5667, 0.6081, 0.5855], ["O", 0.6653, 0.791, 0.6347], ["P", 0.156, 0.0862, 0.5271], ["O", 0.7256, 0.2512, 0.906], ["O", 0.1027, 0.3912, 0.5056], ["O", 0.3214, 0.0329, 0.7087], ["O", 0.7598, 0.0718, 0.9624], ["O", 0.4366, 0.2729, 0.7247], ["Ti", 0.8351, 0.1103, 0.639], ["O", 0.9234, 0.258, 0.9631], ["Ti", 0.1353, 0.0872, 0.9133], ["Ti", 0.6043, 0.1418, 0.5565], ["Ti", 0.868, 0.3899, 0.7781], ["P", 0.3469, 0.7395, 0.6754], ["O", 0.556, 0.3952, 0.6725], ["Ti", 0.2738, 0.4837, 0.628], ["Ti", 0.2159, 0.0841, 0.8055], ["O", 0.073, 0.9048, 0.6886], ["O", 0.6736, 0.6285, 0.7834], ["Ti", 0.5538, 0.6372, 0.7419], ["O", 0.5396, 0.2737, 0.5704], ["O", 0.3833, 0.8685, 0.4845], ["O", 0.6817, 0.6157, 0.6896], ["O", 0.7596, 0.0465, 0.8757], ["O", 0.0582, 0.9938, 0.5151], ["O", 0.8624, 0.4932, 0.6546], ["O", 0.0697, 0.7799, 0.6043], ["Ti", 0.849, 0.5104, 0.5891], ["O", 0.8744, 0.8758, 0.9885], ["O", 0.8571, 0.3582, 0.4896], ["Ti", 0.0969, 0.4231, 0.5626], ["O", 0.338, 0.439, 0.6888], ["O", 0.8745, 0.8714, 0.4857], ["O", 0.1925, 0.2404, 0.6832], ["O", 0.9582, 0.5271, 0.538], ["O", 0.123, 0.463, 0.6649], ["O", 0.1829, 0.7225, 0.512], ["O", 0.7836, 0.5021, 0.9414], ["Ti", 0.3773, 0.2899, 0.9164], ["Ti", 0.6252, 0.1388, 0.884], ["O", 0.5441, 0.9935, 0.9046], ["O", 0.4994, 0.8013, 0.951], ["O", 0.1239, 0.6881, 0.8771], ["O", 0.5369, 0.5165, 0.9505], ["O", 0.3627, 0.1243, 0.7892], ["O", 0.7242, 0.1177, 0.5987], ["O", 0.5101, 0.0433, 0.5124], ["O", 0.2587, 0.0694, 0.6295], ["O", 0.495, 0.6456, 0.8851], ["O", 0.9977, 0.3527, 0.7201], ["O", 0.6633, 0.8139, 0.7154], ["O", 0.2062, 0.3378, 0.6009], ["O", 0.4414, 0.1731, 0.8768], ["O", 0.8846, 0.5685, 0.7777], ["P", 0.1472, 0.3658, 0.8118], ["Ti", 0.8466, 0.1595, 0.9242], ["O", 0.5356, 0.476, 0.5151], ["Ti", 0.9764, 0.8464, 0.6461], ["O", 0.3569, 0.3603, 0.9807], ["O", 0.6273, 0.4702, 0.8771], ["O", 0.7513, 0.4141, 0.7334], ["P", 0.7998, 0.6515, 0.8007], ["O", 0.8108, 0.6598, 0.5907], ["O", 0.4522, 0.673, 0.6941], ["O", 0.4573, 0.716, 0.7796]]}, "structure_after_r2scan": {"lattice_angstrom": [[11.361, 0.0, 0.0], [0.0, 11.361, 0.0], [0.0, 0.0, 30.672]], "sites_fractional": [["Ge", 0.9797, 0.9735, 0.4615], ["Ge", 0.2477, 0.2728, 0.4504], ["Ge", 0.9679, 0.4756, 0.477], ["Ge", 0.2631, 0.7762, 0.4625], ["Ge", 0.4768, 0.9918, 0.4577], ["Ge", 0.7608, 0.2615, 0.463], ["Ge", 0.464, 0.4591, 0.4613], ["Ge", 0.7648, 0.7728, 0.4658], ["Ge", 0.1035, 0.392, 0.4134], ["Ge", 0.3663, 0.1275, 0.4126], ["Ge", 0.1233, 0.875, 0.4145], ["Ge", 0.3702, 0.6222, 0.4204], ["Ge", 0.6201, 0.3696, 0.4168], ["Ge", 0.8766, 0.1257, 0.4184], ["Ge", 0.6256, 0.8771, 0.418], ["Ge", 0.8734, 0.6227, 0.4244], ["Ge", 0.9995, 0.248, 0.3694], ["Ge", 0.2464, 0.9987, 0.3681], ["Ge", 0.9968, 0.7415, 0.372], ["Ge", 0.2468, 0.5019, 0.37], ["Ge", 0.5003, 0.2468, 0.3688], ["Ge", 0.75, 0.0019, 0.3711], ["Ge", 0.4992, 0.7476, 0.3724], ["Ge", 0.75, 0.5012, 0.373], ["Ge", 0.125, 0.125, 0.3241], ["Ge", 0.375, 0.375, 0.3241], ["Ge", 0.125, 0.625, 0.3241], ["Ge", 0.375, 0.875, 0.3241], ["Ge", 0.625, 0.125, 0.3241], ["Ge", 0.875, 0.375, 0.3241], ["Ge", 0.625, 0.625, 0.3241], ["Ge", 0.875, 0.875, 0.3241], ["Ge", 0.0, 0.0, 0.2778], ["Ge", 0.25, 0.25, 0.2778], ["Ge", 0.0, 0.5, 0.2778], ["Ge", 0.25, 0.75, 0.2778], ["Ge", 0.5, 0.0, 0.2778], ["Ge", 0.75, 0.25, 0.2778], ["Ge", 0.5, 0.5, 0.2778], ["Ge", 0.75, 0.75, 0.2778], ["Ge", 0.125, 0.375, 0.2315], ["Ge", 0.375, 0.125, 0.2315], ["Ge", 0.125, 0.875, 0.2315], ["Ge", 0.375, 0.625, 0.2315], ["Ge", 0.625, 0.375, 0.2315], ["Ge", 0.875, 0.125, 0.2315], ["Ge", 0.625, 0.875, 0.2315], ["Ge", 0.875, 0.625, 0.2315], ["Ge", 0.0, 0.25, 0.1852], ["Ge", 0.25, 0.0, 0.1852], ["Ge", 0.0, 0.75, 0.1852], ["Ge", 0.25, 0.5, 0.1852], ["Ge", 0.5, 0.25, 0.1852], ["Ge", 0.75, 0.0, 0.1852], ["Ge", 0.5, 0.75, 0.1852], ["Ge", 0.75, 0.5, 0.1852], ["Ge", 0.125, 0.125, 0.1389], ["Ge", 0.375, 0.375, 0.1389], ["Ge", 0.125, 0.625, 0.1389], ["Ge", 0.375, 0.875, 0.1389], ["Ge", 0.625, 0.125, 0.1389], ["Ge", 0.875, 0.375, 0.1389], ["Ge", 0.625, 0.625, 0.1389], ["Ge", 0.875, 0.875, 0.1389], ["Ge", 0.0107, 0.9908, 0.0945], ["Ge", 0.2457, 0.254, 0.093], ["Ge", 0.9947, 0.5058, 0.0919], ["Ge", 0.2519, 0.748, 0.0898], ["Ge", 0.4965, 0.0047, 0.0936], ["Ge", 0.7493, 0.2539, 0.0917], ["Ge", 0.4985, 0.5022, 0.0905], ["Ge", 0.7514, 0.7479, 0.0925], ["Ge", 0.1195, 0.3781, 0.046], ["Ge", 0.3689, 0.127, 0.0476], ["Ge", 0.1217, 0.8641, 0.0416], ["Ge", 0.3747, 0.6244, 0.0402], ["Ge", 0.6255, 0.3822, 0.0416], ["Ge", 0.8822, 0.119, 0.0545], ["Ge", 0.6247, 0.884, 0.0496], ["Ge", 0.8494, 0.6024, 0.0438], ["Ge", 0.0102, 0.226, 0.0063], ["Ge", 0.2329, 0.0199, 0.0001], ["Ge", 0.9586, 0.7541, 0.0048], ["Ge", 0.2539, 0.4801, 0.996], ["Ge", 0.474, 0.2686, 0.0029], ["Ge", 0.7786, 0.9842, 0.0081], ["Ge", 0.5238, 0.7487, 0.0021], ["Ge", 0.6795, 0.5214, 0.9823], ["O", 0.2263, 0.2358, 0.9151], ["Ti", 0.1501, 0.2091, 0.6225], ["O", 0.5456, 0.8536, 0.5552], ["Ti", 0.5443, 0.4604, 0.568], ["O", 0.1019, 0.1643, 0.5635], ["Ti", 0.4021, 0.8738, 0.7939], ["O", 0.2651, 0.8023, 0.7123], ["Ti", 0.4179, 0.9354, 0.548], ["O", 0.9642, 0.492, 0.89], ["O", 0.8187, 0.7946, 0.7956], ["O", 0.3987, 0.4719, 0.6], ["P", 0.7142, 0.7594, 0.6748], ["Ti", 0.7158, 0.4419, 0.6788], ["O", 0.1799, 0.5754, 0.5775], ["Ti", 0.1799, 0.7425, 0.5672], ["Ti", 0.7985, 0.4945, 0.8805], ["P", 0.4507, 0.4125, 0.7039], ["O", 0.907, 0.8722, 0.8728], ["O", 0.1145, 0.1198, 0.9804], ["Ti", 0.6495, 0.0005, 0.7188], ["O", 0.1662, 0.2494, 0.8231], ["O", 0.5244, 0.0573, 0.6847], ["O", 0.966, 0.406, 0.5957], ["O", 0.2681, 0.0401, 0.5334], ["Ti", 0.3792, 0.0306, 0.8938], ["Ti", 0.0261, 0.806, 0.9058], ["O", 0.3055, 0.0208, 0.9469], ["Ti", 0.109, 0.5449, 0.894], ["Ti", 0.9452, 0.3719, 0.6572], ["O", 0.8098, 0.2294, 0.7786], ["O", 0.3835, 0.8672, 0.6491], ["O", 0.6164, 0.1616, 0.7468], ["Ti", 0.4358, 0.1271, 0.7385], ["O", 0.4721, 0.0471, 0.5926], ["O", 0.7918, 0.2977, 0.6622], ["O", 0.7666, 0.0508, 0.6878], ["O", 0.4897, 0.4969, 0.7408], ["O", 0.8485, 0.7772, 0.6744], ["O", 0.6596, 0.831, 0.8649], ["O", 0.1921, 0.5163, 0.9452], ["Ti", 0.6551, 0.736, 0.5716], ["O", 0.9982, 0.7072, 0.9514], ["Ti", 0.5221, 0.8137, 0.8931], ["O", 0.2226, 0.0429, 0.8637], ["O", 0.7004, 0.7178, 0.5128], ["O", 0.9047, 0.991, 0.6218], ["O", 0.1562, 0.1796, 0.4846], ["O", 0.7342, 0.0212, 0.7864], ["Ti", 0.7816, 0.9133, 0.8422], ["P", 0.7022, 0.1557, 0.7867], ["O", 0.0085, 0.386, 0.8045], ["O", 0.6984, 0.1902, 0.5083], ["O", 0.1019, 0.9307, 0.9267], ["O", 0.4048, 0.8837, 0.8567], ["P", 0.5165, 0.5223, 0.9005], ["O", 0.7962, 0.6363, 0.8504], ["O", 0.496, 0.973, 0.7638], ["O", 0.9863, 0.1279, 0.8947], ["Ti", 0.3976, 0.027, 0.6444], ["O", 0.9838, 0.2099, 0.6388], ["O", 0.7932, 0.4069, 0.8298], ["O", 0.3091, 0.8264, 0.5699], ["O", 0.7085, 0.4442, 0.5788], ["O", 0.2757, 0.6745, 0.6438], ["O", 0.4094, 0.4415, 0.8909], ["O", 0.4987, 0.2233, 0.9481], ["O", 0.2043, 0.4114, 0.7686], ["Ti", 0.1495, 0.3895, 0.7088], ["O", 0.6244, 0.1898, 0.8257], ["O", 0.3562, 0.3553, 0.4791], ["O", 0.111, 0.0686, 0.7598], ["O", 0.6585, 0.6742, 0.9915], ["O", 0.1806, 0.4583, 0.8483], ["Ti", 0.1863, 0.9584, 0.7247], ["O", 0.2534, 0.9232, 0.7843], ["O", 0.5631, 0.6198, 0.5847], ["O", 0.6582, 0.8042, 0.6334], ["P", 0.1515, 0.0964, 0.5248], ["O", 0.7172, 0.2559, 0.9069], ["O", 0.1045, 0.4132, 0.5029], ["O", 0.3136, 0.0503, 0.7065], ["O", 0.7588, 0.0687, 0.9603], ["O", 0.4297, 0.2879, 0.721], ["Ti", 0.8265, 0.1312, 0.6378], ["O", 0.9193, 0.26, 0.9618], ["Ti", 0.1268, 0.0914, 0.9133], ["Ti", 0.5992, 0.1549, 0.5534], ["Ti", 0.86, 0.4015, 0.7782], ["P", 0.3412, 0.7572, 0.6748], ["O", 0.5488, 0.4124, 0.6693], ["Ti", 0.2679, 0.5027, 0.6261], ["Ti", 0.2078, 0.0973, 0.8053], ["O", 0.0724, 0.9245, 0.6851], ["O", 0.6666, 0.6409, 0.7827], ["Ti", 0.5477, 0.6523, 0.7406], ["O", 0.5326, 0.2879, 0.565], ["O", 0.3804, 0.8761, 0.4823], ["O", 0.6767, 0.6326, 0.6893], ["O", 0.7487, 0.0544, 0.8741], ["O", 0.055, 0.0039, 0.5122], ["O", 0.8475, 0.5073, 0.6513], ["O", 0.0604, 0.802, 0.6008], ["Ti", 0.8417, 0.526, 0.5831], ["O", 0.8722, 0.8754, 0.9863], ["O", 0.8605, 0.3641, 0.4854], ["Ti", 0.0903, 0.4454, 0.5593], ["O", 0.3311, 0.4543, 0.6856], ["O", 0.8718, 0.8788, 0.4831], ["O", 0.1809, 0.2576, 0.6808], ["O", 0.9507, 0.5414, 0.5331], ["O", 0.1124, 0.4788, 0.6625], ["O", 0.1725, 0.7369, 0.5074], ["O", 0.7801, 0.5053, 0.9407], ["Ti", 0.3687, 0.295, 0.9163], ["Ti", 0.6136, 0.147, 0.8852], ["O", 0.5364, 0.0002, 0.904], ["O", 0.4876, 0.8108, 0.9507], ["O", 0.1142, 0.6978, 0.8762], ["O", 0.5351, 0.5145, 0.9508], ["O", 0.3522, 0.1427, 0.7875], ["O", 0.7163, 0.1344, 0.5974], ["O", 0.5058, 0.0528, 0.5101], ["O", 0.2594, 0.0949, 0.6264], ["O", 0.487, 0.6498, 0.8868], ["O", 0.9869, 0.3692, 0.7172], ["O", 0.6579, 0.8314, 0.7141], ["O", 0.1959, 0.3567, 0.5981], ["O", 0.4312, 0.1779, 0.8758], ["O", 0.8768, 0.5794, 0.7771], ["P", 0.1405, 0.3779, 0.8108], ["Ti", 0.8401, 0.1631, 0.9235], ["O", 0.5263, 0.4957, 0.5117], ["Ti", 0.9707, 0.8655, 0.644], ["O", 0.3526, 0.36, 0.9793], ["O", 0.6231, 0.4799, 0.8761], ["O", 0.7427, 0.4259, 0.7336], ["P", 0.7927, 0.6632, 0.8004], ["O", 0.8076, 0.676, 0.5889], ["O", 0.451, 0.6948, 0.6921], ["O", 0.4503, 0.7305, 0.7775]]}, "definitions": "The barrier for holes is the channel's valence edge less the insulator's, and that for electrons is the insulator's conduction edge less the channel's. By our own rule, the glass's valence edge passes over one filled level for every 20 anions, which in oxides usually puts it 0.2 to 0.7 eV under the highest, and with nitrogen can put it further. Its conduction edge passes over up to as many empty levels that are spread over fewer than ten atoms.", "run_times": ["r²SCAN and HSE06 on the channel's crystal in our DFT code (8 atoms): 44 s on 16 vCPUs (Intel Xeon).", "melt, quench and vibrations of the glass with PET-MAD, 6 runs (93 atoms): 1,684 to 2,780 s each on 4 vCPUs (AMD EPYC).", "r²SCAN relaxation of the glass in our DFT code, 6 runs (93 atoms): 206 to 872 s each on 16 vCPUs (AMD EPYC, Intel Xeon).", "levels of the glass in our DFT code, once with HSE06 and twice with dielectric-dependent PBE0, 6 runs (93 atoms): 233 to 575 s each on 16 vCPUs (AMD EPYC, Intel Xeon).", "melt and quench of the insulator on the channel with PET-MAD, 10 runs (228 atoms): 474 to 2,053 s each on 16 vCPUs (AMD EPYC, Intel Xeon).", "r²SCAN relaxation of the stack in our DFT code, 10 runs (228 atoms): 266 to 1,125 s each on 16 vCPUs (AMD EPYC, Intel Xeon)."]}